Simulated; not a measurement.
{"formula": "Rb6BrCl5", "space_group": "C2/m", "property": "spin–orbit splittings at the band edges", "method": {"name": "r²SCAN with spin–orbit coupling", "program": "dft", "known_error": "In our tests on 11 semiconductors with no atom heavier than tellurium, r²SCAN's split-off energies were typically 5% under the measured ones (in Carrier and Wei, arXiv:cond-mat/0403409), while its gaps are usually too narrow, and its spin splittings have had only one test against measurement (Sakano et al., arXiv:1205.3005)."}, "notes": ["The bands, and so the gap, were made self-consistent with spin–orbit coupling, with no atom moved.", "The crystal has an inversion, which with time reversal keeps every level twofold, so no band's spins are split.", "The remaining notes are on the crystal's structure and ground state.", "The gap of a halide in r²SCAN+rVV10 is typically 25 to 35% too narrow, by our tests."], "values": {"r²SCAN_gap_without_the_coupling_eV": 5.4, "r²SCAN_gap_with_the_coupling_eV": 5.29, "valence_top_at": "Γ", "conduction_bottom_at": "Γ", "valence_spin_splitting_meV": 0, "valence_spin_splitting_coefficient_α_eV_Å": 0, "conduction_spin_splitting_meV": 0, "conduction_spin_splitting_coefficient_α_eV_Å": 0}, "structure": {"cell": {"a": 8.083, "b": 13.996, "c": 8.08, "beta": 109.49}, "sites": [["Rb", "4i", 0.2564, 0, 0.7461], ["Rb", "8j", 0.2447, 0.3294, 0.746], ["Br", "2a", 0, 0, 0], ["Cl", "2d", 0, 0.5, 0.5], ["Cl", "4g", 0, 0.333, 0], ["Cl", "4h", 0, 0.1645, 0.5]], "relaxed_in": "r²SCAN+rVV10", "starting_structure": "a calculated one from the Alexandria database"}, "ground_state": {"method": "r²SCAN+rVV10", "program": "dft", "energy_above_hull_meV_per_atom": 7, "magnetic_order": "none"}, "notes_on_the_results": {"notes": ["Without the coupling, the valence edge at Γ has three levels within 22 meV. With it, the second pair of levels there lies 17 meV lower than the first, and the third 335 meV lower. The closest fit to one threefold level has a split-off energy of 327 meV. That doesn't count as a value, since without the coupling another level lies 324 meV lower, and the coupling here may be strong enough to mingle the two.", "Without the coupling, the conduction edge isn't a threefold level that lies clear of the other bands, so it gets no split-off energy."]}, "run_times": {"this_property": ["r²SCAN single point, 2 runs (12 atoms): 11 s (3×3×3 k-mesh) and 22 s (96 k-points) on 4 vCPUs (Intel Xeon).", "r²SCAN single point with band energies (12 atoms, 3×3×3 k-mesh, bands at 75 k-points): 7 s on 16 vCPUs (AMD EPYC).", "r²SCAN single point with band energies (12 atoms, 3×3×3 k-mesh, bands at 5 k-points): 10 s on 4 vCPUs (Intel Xeon).", "r²SCAN+SOC single point with band energies (12 atoms, 3×3×3 k-mesh, with a search for the band edges over many further k-points): 14 s on 16 vCPUs (Intel Xeon).", "Together these used 8.5 vCPU-minutes."]}}